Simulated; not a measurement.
{"formula": "Ba2MnNbS6", "space_group": "R-3m", "property": "relaxed structure and formation energy", "method": {"name": "r²SCAN", "program": "dft", "known_error": "On magnetic metals in our tests, it missed measured formation enthalpies by 0.08 eV per atom and volumes by 2% on average. Its competing phases and elements may have used one too. Put on one zero, their energies agreed within 0.13 meV per atom in nine of ten, but about one magnetic run in fifty ended in another state."}, "notes": ["A learned potential took the relaxation's first steps, and DFT finished it. No distortion of lower symmetry was looked for, except any that an order of spins or orbitals brings, so the crystal may be unstable against one.", "The hull is built from a list of measured and predicted phases of these elements, in the same method. Most of those were relaxed by a learned potential and then loosely by DFT, which in a few left the potential's cell as it was.", "In our tests the cohesive energies of 22 transition metals missed by 0.4 eV per atom on average, and a compound carries its elements' errors in proportion.", "A label such as Ba1 counts that element's sites, in the structure's order.", "Our list of phases has no other structure of this formula, so none was compared.", "Without a U, r²SCAN can turn an insulating sulfide or selenide with moments into a metal, as r²SCAN did GaV₄S₈ in our tests, though most such metals had no gap in HSE06 either.", "r²SCAN can give a metal moments that are too large, or that the real one lacks, and can choose the wrong order."], "caution": "Some of these results are doubtful; see the notes after them.", "values": {"formation_energy_eV_per_atom": -1.588, "energy_above_hull_meV_per_atom": 48, "cohesive_energy_eV_per_atom": 4.73, "band_gap_eV": 0.0, "states_at_fermi_level_per_eV_per_atom": 0.2, "unenhanced_sommerfeld_coefficient_mJ_per_K2_per_mol_of_atoms": 0.48, "density_g_per_cm3": 4.41, "volume_Å3_per_atom": 23.18, "magnetic_order": "antiferromagnetic", "kind_of_order_is_decided_in_this_method": true, "net_moment_μB_per_formula_unit": 0.0, "dimensions_of_bonding": 3, "is_polar": false, "nearest_neighbours_Å": {"Mn–S": 2.4, "Nb–S": 2.43, "Ba–S": 3.4}, "neighbours": {"Ba1": "12 S (3 at 3.40, 6 at 3.42 and 3 at 3.63 Å) [BaS₁₂ anticuboctahedron]", "Ba2": "12 S (6 at 3.42, 3 at 3.43 and 3 at 3.47 Å) [BaS₁₂ cuboctahedron]", "Mn": "6 S (3 at 2.40 and 3 at 2.45 Å) and 1 Nb at 2.95 Å [MnS₆ octahedron]", "Nb1": "6 S at 2.43 Å [NbS₆ octahedron]", "Nb2": "6 S at 2.46 Å and 2 Mn at 2.95 Å [NbS₆ octahedron]", "S1 and S2": "1 Mn at 2.40 to 2.45 Å, 1 Nb at 2.43 to 2.46 Å (Mn–S–Nb 74 to 179°) and 4 Ba at 3.40 to 3.63 Å"}, "lowest_mixture_of_other_formulas": [{"formula": "Ba3Nb2S9", "space_group": "P2_1/c", "share_of_atoms": 0.7, "formation_energy_eV_per_atom": -1.66, "structure_is_by_analogy": true}, {"formula": "BaMnS2", "space_group": "Pnma", "share_of_atoms": 0.2, "formation_energy_eV_per_atom": -1.811, "structure_is_from": "the Materials Project"}, {"formula": "MnS", "space_group": "F-43m", "share_of_atoms": 0.1, "formation_energy_eV_per_atom": -1.12, "structure_is_from": "the Materials Project"}], "energy_above_that_mixture_meV_per_atom": 48}, "structure": {"cell": {"a": 6.836, "c": 34.364}, "sites": [["Ba", "6c", 0, 0, 0.1216], ["Ba", "6c", 0, 0, 0.2928], ["Mn", "6c", 0, 0, 0.4141], ["Nb", "3a", 0, 0, 0], ["Nb", "3b", 0, 0, 0.5], ["S", "18h", 0.1664, 0.8336, 0.6255], ["S", "18h", 0.1652, 0.8348, 0.4568]], "relaxed_in": "r²SCAN", "before_relaxation": {"source": "a calculated one from the Alexandria database", "space_group": "R-3m", "cell": {"a": 6.832, "c": 34.207}, "sites": [["Ba", "6c", 0, 0, 0.1189], ["Ba", "6c", 0, 0, 0.2946], ["Mn", "6c", 0, 0, 0.4178], ["Nb", "3a", 0, 0, 0], ["Nb", "3b", 0, 0, 0.5], ["S", "18h", 0.1637, 0.8363, 0.6252], ["S", "18h", 0.1657, 0.8343, 0.4557]]}}, "notes_on_the_results": {"notes": ["The states at the Fermi level are averaged over about 0.1 eV. Its bands overlap so little that this average may be what gives it most of them, so they and the Sommerfeld coefficient are only rough.", "Through its 12 S, Ba1 shares faces with 7 Ba, 3 Mn and 4 Nb, and corners with 9 Ba and 3 Mn. Through its 12 S, Ba2 shares faces with 7 Ba, 4 Mn and 3 Nb, and corners with 9 Ba and 3 Nb. Through its 6 S, Mn shares faces with 7 Ba and 1 Nb, and corners with 3 Ba and 3 Nb. Through its 6 S, Nb1 shares faces with 8 Ba, and corners with 6 Mn. Through its 6 S, Nb2 shares faces with 6 Ba and 2 Mn, and corners with 6 Ba.", "The formation energy is relative to bcc Ba, antiferromagnetic δ-Mn (lower in r²SCAN than its usual form), bcc Nb and orthorhombic S₈.", "The MnS in the mixture lies 45 meV per atom below its usual form, which is in space group Fm-3m (COD 9008675).", "It has no gap, as the valence and conduction bands overlap, by at least 0.11 eV."]}, "run_times": {"relaxation_and_ground_state": ["The learned potential PET-OMat, first guess at the structure, which DFT may not use (20 atoms): 11 s on 4 vCPUs (AMD EPYC).", "r²SCAN single point, 2 runs (20 atoms, spin-polarised): 18 s (49 k-points, light settings) and 19 s (25 k-points) on 4 vCPUs (AMD EPYC).", "r²SCAN single point, 16 runs (spin-polarised): from 10 s (20 atoms, 49 k-points, light settings) to 4.1 min (80 atoms, 64 k-points, light settings) on 16 vCPUs, summing to 13 min.", "r²SCAN relaxation (20 atoms, 108 k-points, spin-polarised, 9 steps): 32 s on 16 vCPUs (AMD EPYC).", "r²SCAN single point with band energies, 3 runs (40 atoms, 128 k-points, spin-polarised): from 1.7 min (bands at 30 k-points) to 3.7 min (bands at 97 k-points) on 16 vCPUs (AMD EPYC), summing to 7.9 min.", "Together these used 5.9 vCPU-hours."]}}